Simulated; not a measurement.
{"formula": "Fe3Ga", "space_group": "P6_3/mmc", "property": "lattice thermal conductivity", "of": {"temperature_K": 300}, "method": {"name": "harmonic phonons by finite displacements in r²SCAN", "program": "Our DFT code for the forces and phonopy 4.13 for the interpolation, with our own scripts for the force constants and sums", "known_error": "In our tests of r²SCAN, 11 of 136 crystals with a measured structure had an imaginary mode, and in 7 crystals whose lowest mode was at 20i to 73i cm⁻¹, VASP's lay within 9 cm⁻¹ of it."}, "notes": ["The electrons are smeared by 0.15 eV, which weakens any anomaly that comes from the Fermi surface.", "The k-points can move a metal's low modes far: in our tests a denser mesh raised one by half in one metal, and made a large imaginary one real in another.", "The remaining notes are on the crystal's structure and ground state.", "A real form can lie above another if it is made at high pressure or temperature. DFT can also misrank two forms, as r²SCAN puts rutile above anatase, and hcp Co above bcc.", "r²SCAN puts the magnetic metals Cr, Fe and Co too low in energy beside many of their compounds, so one that has been made can seem unstable, most of all where that element is among its competing phases.", "r²SCAN can give a metal moments that are too large, or that the real one lacks, and can choose the wrong order."], "caution": "Some of these results are doubtful; see the notes after them.", "values": {"conductivity_W_per_m_K": null}, "structure": {"cell": {"a": 5.163, "c": 4.228}, "sites": [["Fe", "6h", 0.8405, 0.681, 0.25], ["Ga", "2c", "1/3", "2/3", 0.25]], "relaxed_in": "r²SCAN", "starting_structure": "a calculated one from the Materials Project"}, "ground_state": {"method": "r²SCAN", "program": "our DFT code", "energy_above_hull_meV_per_atom": 38, "magnetic_order": "ferromagnetic"}, "notes_on_the_results": {"notes": ["No conductivity was calculated, since the Boltzmann equation needs every phonon to be real.", "There are imaginary modes at 1 of the 4 wavevectors that were calculated. The lowest calculated mode is 32i cm⁻¹ at M. It has 93% of its kinetic energy on Fe, and moves the atoms mostly perpendicular to c. Fe moves furthest. So in r²SCAN the crystal would distort at 0 K, but that functional can invent such a mode in a magnetic metal. In our test it gave a stable ferromagnet (hcp Co) a mode of about 250i cm⁻¹ in two codes, where PBEsol has a real one at 266 cm⁻¹.", "The remaining notes are on the crystal's structure and ground state.", "The crystal lies 38 meV per atom above another structure of this formula, a measured one (COD 1525358) in space group Pm-3m."]}, "run_times": {"this_property": ["Our DFT code, r²SCAN single point (8 atoms, 1,200 k-points, spin-polarised): 33 s on 4 vCPUs (AMD EPYC).", "Our DFT code, r²SCAN single point, 15 runs (spin-polarised): from 21 s (8 atoms, 3,072 k-points) to 4.0 min (16 atoms, 600 k-points) on 16 vCPUs (AMD EPYC), summing to 32 min.", "Our DFT code, r²SCAN single point, 4 runs (16 atoms, 1,536 k-points, spin-polarised): 2.5 to 3.0 min each on 32 vCPUs (AMD EPYC), summing to 11 min.", "phonopy, phonon spectrum and thermal properties from given force constants (8 atoms): 2 s on 4 vCPUs (AMD EPYC).", "phonopy, phonon density of states from given force constants (8 atoms): 1 s on 4 vCPUs (AMD EPYC).", "Together these used 14 vCPU-hours."]}}